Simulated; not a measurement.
{"series": "Nb in the voids of amorphous Ti–Si–N with 43 to 50% N", "what_changes": "the share of Si", "about": "These values are gathered from the members' own records, and the series may have further members that aren't given here. A pair of members is compared in the methods that have both. The methods disagree on it if two put it in opposite orders, each by more than any stated margin, and it's otherwise too close to tell if one is within that margin. Signs are counted likewise. A percentage is null where the mean size is within the margin. Agreement between methods doesn't show that they're right.", "quantities": [{"quantity": "the mean solution energy of an extra atom that was put into a void, against its element, in eV", "methods_and_checks": ["Plane-wave PAW DFT, on paths that a learned potential proposed, in cells of 100 to 120 atoms that learned potentials quenched. The other methods are single points on them, and PBEsol's and RPBE's are scaled to their own volumes. This missed its check. It rests on three loose measurements of Cu's activation energy, with a mark of 25% on average. The last probably includes the energy of solution, and our mean top over the element is 58% under it. We found no value that we could use for amorphous Ta–N, Ta–Si–N, Ti–Si–N, W–N or a carbide. In 32 scored cases in metallic glasses the same barrier was on average 53% off, and too low in all. So these single hops' barriers and rates shouldn't be taken for those of long-range diffusion. No solution energy was checked. Sites differ, so in nitrides and carbides a case's mean solution energy has a standard error of about 0.24 eV (34% of its typical size), and its mean barrier one of 0.23 eV (18%). In other hosts those are 0.16 eV (26%) and 0.18 eV (16%)."], "members": [{"member": "amorphous TiN", "note": "3 of 4 places gave a value. Its record has doubts on 2 of 4 places.", "PBEsol": 0.09, "RPBE": 0.54}, {"member": "amorphous Ti₄₂Si₈N₅₀", "note": "Its record has doubts on 1 of 6 places.", "PBEsol": -0.93, "RPBE": -0.24}, {"member": "amorphous Ti₃₅Si₂₂N₄₃"}]}, {"quantity": "the mean barrier of the lowest single hop that was found from where it came to rest, in eV", "methods_and_checks": ["Plane-wave PAW DFT, on paths that a learned potential proposed, in cells of 100 to 120 atoms that learned potentials quenched. The other methods are single points on them, and PBEsol's and RPBE's are scaled to their own volumes. This missed its check. It rests on three loose measurements of Cu's activation energy, with a mark of 25% on average. The last probably includes the energy of solution, and our mean top over the element is 58% under it. We found no value that we could use for amorphous Ta–N, Ta–Si–N, Ti–Si–N, W–N or a carbide. In 32 scored cases in metallic glasses the same barrier was on average 53% off, and too low in all. So these single hops' barriers and rates shouldn't be taken for those of long-range diffusion. No solution energy was checked. Sites differ, so in nitrides and carbides a case's mean solution energy has a standard error of about 0.24 eV (34% of its typical size), and its mean barrier one of 0.23 eV (18%). In other hosts those are 0.16 eV (26%) and 0.18 eV (16%)."], "members": [{"member": "amorphous TiN", "note": "3 of 4 places gave a value. Its record has doubts on 2 of 4 places.", "PBEsol": 2.22, "RPBE": 2.15}, {"member": "amorphous Ti₄₂Si₈N₅₀", "note": "Its record has doubts on 1 of 6 places.", "r²SCAN": 1.43, "PBEsol": 1.32, "RPBE": 1.37}, {"member": "amorphous Ti₃₅Si₂₂N₄₃"}]}, {"quantity": "the mean energy at that hop's top, against the guest's element, in eV", "methods_and_checks": ["Plane-wave PAW DFT, on paths that a learned potential proposed, in cells of 100 to 120 atoms that learned potentials quenched. The other methods are single points on them, and PBEsol's and RPBE's are scaled to their own volumes. This missed its check. It rests on three loose measurements of Cu's activation energy, with a mark of 25% on average. The last probably includes the energy of solution, and our mean top over the element is 58% under it. We found no value that we could use for amorphous Ta–N, Ta–Si–N, Ti–Si–N, W–N or a carbide. In 32 scored cases in metallic glasses the same barrier was on average 53% off, and too low in all. So these single hops' barriers and rates shouldn't be taken for those of long-range diffusion. No solution energy was checked. Sites differ, so in nitrides and carbides a case's mean solution energy has a standard error of about 0.24 eV (34% of its typical size), and its mean barrier one of 0.23 eV (18%). In other hosts those are 0.16 eV (26%) and 0.18 eV (16%)."], "members": [{"member": "amorphous TiN", "note": "3 of 4 places gave a value. Its record has doubts on 2 of 4 places.", "PBEsol": 2.31, "RPBE": 2.69}, {"member": "amorphous Ti₄₂Si₈N₅₀", "note": "Its record has doubts on 1 of 6 places.", "r²SCAN": 0.98, "PBEsol": 0.4, "RPBE": 1.13}, {"member": "amorphous Ti₃₅Si₂₂N₄₃"}]}]}